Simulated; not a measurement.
{"formula": "Cu2CdSnS4", "space_group": "I-42m", "property": "point defect", "of": {"defect": "Cu on Cd's site"}, "method": {"name": "r²SCAN supercell at one k-point, searched from several starting structures in PBEsol, corrected for its size, and set against HSE06's band edges, with the energies of the states that are stable or nearly so from a larger supercell of 128 atoms", "program": "VASP 6.6.1, with our DFT code for the band edges and the permittivity, and pydefect 0.10.1 for the correction", "known_error": "This sort of defect wasn't checked systematically, but donors' levels deeper than 0.1 eV were 0.4 eV from measured ones on average, and anion vacancies' 0.6 eV; formation energies were 0.5 eV off for Schottky and Frenkel pairs, nearly all in halides, and a like calculation of neutral oxygen vacancies was 0.8 eV off; those tests had no larger supercell."}, "notes": ["Charges from +1 to −3 were calculated, in a supercell of 48 atoms whose images lie 10.4 Å apart. There, at one mean-value k-point, away from Γ, VASP relaxed 15 defect structures with PBEsol, and then, with r²SCAN, the best at each charge that the defect held. A relaxation stops, often at its first step in the second functional, once it is predicted to gain under 4 meV more in the first or 8 meV in the second, and that gain is counted. One that runs out of steps may have up to 50 meV left. The size correction (after Kumagai and Oba) uses a static permittivity of 11.6 to 11.7 by axis, from our DFT code's perturbation theory with r²SCAN. That functional gives this crystal a direct gap of only 0.29 eV, so the permittivity is a rough one, from a coarse k-mesh that avoids the points of high symmetry.", "Where Cu has a partly filled d or f shell, its levels are less sure, since r²SCAN misplaces such a shell.", "The remaining notes are on the crystal's structure and ground state.", "r²SCAN puts Cu's and Ag's filled d levels too high, so such a compound's gap is typically 0.6 to 1.1 eV too narrow, and can close."], "caution": "Some of these results are doubtful; see the notes after them.", "structure": {"cell": {"a": 5.582, "c": 10.882}, "sites": [["Cu", "4d", 0, 0.5, 0.25], ["Cd", "2a", 0, 0, 0], ["Sn", "2b", 0, 0, 0.5], ["S", "8i", 0.2416, 0.2416, 0.3603]], "relaxed_in": "r²SCAN", "starting_structure": "a calculated one from the Materials Project"}, "values": {"host_band_gap_eV": 1.06, "stable_charges": [0, -1], "transition_levels": [{"charges": "0/-1", "above_valence_band_eV": 0.12, "below_conduction_band_eV": 0.95, "kind": "probably a shallow acceptor"}], "formation_energy_with_fermi_level_at_valence_band_top_eV": {"0": 0.73, "-1": 0.84}, "formation_energy_with_fermi_level_in_mid_gap_eV": 0.31, "growth_for_these_energies": {"favours_the_defect": "most", "chemical_potentials_from_elements_at_0_K_eV": {"Cu": 0.0, "Cd": -0.78}, "in_equilibrium_with": ["the phases into which the crystal would decompose, in its place", "solid Cu₃SnS₄ from Alexandria"]}, "unpaired_electrons": {"0": 1, "-1": 0}}, "ground_state": {"method": "r²SCAN", "program": "our DFT code", "energy_above_hull_meV_per_atom": 6, "magnetic_order": "none"}, "notes_on_the_results": {"notes": ["Aligned by the mean electrostatic potential, HSE06's valence-band top lies 0.64 eV below r²SCAN's, and its conduction-band bottom 0.13 eV above r²SCAN's, whose gap is 0.30 eV with the supercell's settings. These values leave out spin–orbit coupling, which narrows the ground state's gap by 0.03 eV. Unless it is said below, a deep level stays put while those edges move, so its depth changes by that edge's shift.", "With r²SCAN, VASP also relaxed the states that are stable or nearly so in a larger supercell, of 128 atoms whose images lie 15.6 Å apart, and corrected them likewise. That changed their energies by −0.13 eV at +1, −0.02 eV at 0 and −0.03 eV at −1. The results include those changes, while the structures and any other state's energy are the first cell's. Counting from the valence-band top, the first cell alone gave (0/−1) at 0.12 eV.", "At a charge of 0 the hole has a wide orbital made of the band's own states, so that hole's energy is counted from the valence-band top, and moves with it from r²SCAN to HSE06.", "At a charge of −1, it has 4 S at 2.34 Å, where Cd had 4 S at 2.54 Å. At a charge of 0, with one unpaired electron, it has 4 S at 2.33 Å, where Cd had 4 S at 2.54 Å.", "These energies put the crystal 6 meV per atom above its competing phases of other formulas, which is within the functional's error, so it is taken as level with them, which narrows the chemical potentials' range or fixes them.", "With the Fermi level at the valence-band top, the formation energy is 0.85 eV at a charge of +1. By these runs that charge is never stable, and in a larger cell the defect may not keep it.", "With the Fermi level less than 0.22 eV below the conduction-band bottom its energy is below zero, so it would form until it had pushed the Fermi level back.", "The level (0/−1) is probably shallow, since nearly all of its depth is the correction for the cell's size. Only the nearest neighbours are listed, so longer bonds may be left out."]}, "run_times": {"this_property": ["Our DFT code, HSE06 single point with band energies (8 atoms, 5×5×5 k-mesh, bands at 2 k-points): 56 s on 16 vCPUs (AMD EPYC).", "Our DFT code, r²SCAN single point with band energies (8 atoms, 147 k-points, bands at 4 k-points): 10 s on 4 vCPUs (AMD EPYC).", "Our DFT code, r²SCAN DFPT permittivity and Born charges with their ground state (8 atoms, 75 k-points): 9.0 min on 4 vCPUs (AMD EPYC).", "Our DFT code, r²SCAN DFPT Γ-point phonons with their ground state (8 atoms, 75 k-points): 8.0 min on 16 vCPUs (AMD EPYC).", "pydefect, finite-size charge corrections, 17 runs: 2 to 5 s each on 4 vCPUs, summing to 43 s.", "Its runs, timed or not, include those on the perfect crystal, and any on an element, but not those behind its hull of competing phases."]}}